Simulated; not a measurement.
{"formula": "BeTe", "space_group": "P6_3mc", "property": "point defect", "of": {"defect": "Li on Be's site"}, "method": {"name": "HSE06 supercell at one k-point, with the atoms held where r²SCAN left them after a search in PBEsol, and corrected for its size", "program": "VASP 6.6.1, with our DFT code for the band gap and the permittivities, and pydefect 0.10.1 for the correction"}, "notes": ["Charges from +1 to −1 were calculated, in a supercell of 48 atoms whose images lie 10.3 Å apart. There, at one mean-value k-point, away from Γ, VASP relaxed eight defect structures with PBEsol, and then, with r²SCAN, the best at each charge that the defect held. A relaxation stops, often at its first step in the second functional, once it is predicted to gain under 4 meV more in the first or 8 meV in the second, and that gain is counted. One that runs out of steps may have up to 50 meV left. The size correction (after Kumagai and Oba) uses a static permittivity of 7.9 to 8.3 by axis.", "Only the nearest neighbours are listed, so longer bonds may be left out.", "The remaining notes are on the crystal's structure and ground state.", "The gap in r²SCAN is typically 20 to 30% too narrow, by our tests.", "With spin–orbit coupling a gap in r²SCAN is usually too narrow, so it needn't be nearer the real one than the gap without."], "caution": "Some of these results are doubtful; see the notes after them.", "values": {"host_band_gap_eV": 2.92, "stable_charges": [0, -1], "transition_levels": [{"charges": "0/-1", "above_valence_band_eV": 0.12, "below_conduction_band_eV": 2.8, "kind": "shallow acceptor"}]}, "structure": {"cell": {"a": 3.987, "c": 6.582}, "sites": [["Be", "2b", "1/3", "2/3", 0], ["Te", "2b", "1/3", "2/3", 0.3736]], "relaxed_in": "r²SCAN", "starting_structure": "a calculated one from the Materials Project"}, "ground_state": {"method": "r²SCAN", "program": "our DFT code", "energy_above_hull_meV_per_atom": 6, "magnetic_order": "none"}, "notes_on_the_results": {"notes": ["VASP then ran HSE06 on two of the defect's structures and on the perfect cell, with the atoms held. Those are the states that were stable in r²SCAN or might become so, and the hybrid hasn't tested any other charge. The valence-band top is the perfect cell's highest level, moved by r²SCAN's step from its k-point to the true top, and the gap of 2.9 eV is HSE06's by our DFT code. These values leave out spin–orbit coupling, which narrows the ground state's gap by 0.29 eV.", "As the Fermi level rises through the gap, the defect's charge goes from 0 to −1. (0/−1) is shallow: no deeper state of its hole was found, and a hydrogen-like model with a calculated band mass of 0.56 free-electron masses binds it by roughly 0.12 eV. No positive state was found to be stable in the gap.", "Counting from the valence-band top, the study from r²SCAN's energies, in the same gap, has (0/−1) shallow, about 0.12 eV from the valence-band top by a hydrogen-like model.", "At a charge of −1, it has 4 Te at 2.59 Å, where Be had 4 Te at 2.45 Å.", "In HSE06 some of the charge is in a band at a charge of 0, so that state is left out.", "These further numbers aren't settled. A state at a charge of 0 isn't counted, since some of the charge is in a band. If it is counted, then by HSE06's own states, at 0 and −1, (0/−1) lies 0.08 eV above the valence-band top. The energy of so spread a hole depends on the cell. At its one k-point, the perfect crystal's highest filled level lies 0.35 eV below the valence-band top, and the hole gains up to 0.12 eV by exchange with itself.", "A shallow level's depth isn't the hybrid's own, since the model takes its mass and permittivity from the study in r²SCAN. HSE06 often makes so wide a gap too narrow, by a few tenths of an eV or, in the widest, by over 2 eV, so levels may lie further from one edge or both than is given, and one just inside the true gap may be missed.", "The remaining notes are on the crystal's structure and ground state.", "The crystal lies 6 meV per atom above another structure of this formula, one from the Materials Project in space group F-43m."], "on_the_method": {"known_error": "Only two deep acceptors' levels were checked, which were 0.06 and 0.13 eV deeper than measured."}}, "run_times": {"this_property": ["Our DFT code, r²SCAN single point (4 atoms, 144 k-points): 3 s on 4 vCPUs (AMD EPYC).", "Our DFT code, HSE06 single point (4 atoms, 144 k-points): 9 s on 16 vCPUs (AMD EPYC).", "Our DFT code, r²SCAN single point with band energies (4 atoms, 320 k-points, bands at 4 k-points): 8 s on 4 vCPUs (AMD EPYC).", "Our DFT code, r²SCAN DFPT Γ-point phonons, permittivity and Born charges with their ground state (4 atoms, 144 k-points, 600-point k-mesh for the density and further k-points of its own for the field's response): 31 s on 4 vCPUs (AMD EPYC).", "pydefect, finite-size charge corrections, 8 runs: 2 s each on 4 vCPUs (AMD EPYC), summing to 16 s.", "Its runs, timed or not, include those on the perfect crystal, and the semilocal search for the defect's structures."]}}